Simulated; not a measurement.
{"series": "Wet etching by peracetic acid, as an oxidant, with 3 further water molecules: Si–H, with F or SiH₃ on the centre", "what_changes": "the number of SiH₃ groups on the centre", "about": "These values are gathered from the members' own records, and the series may have further members that aren't given here. A pair of members is compared in the methods that have both. The methods disagree on it if two put it in opposite orders, each by more than any stated margin, and it's otherwise too close to tell if one is within that margin. Signs are counted likewise. A percentage is null where the mean size is within the margin. Agreement between methods doesn't show that they're right.", "quantities": [{"quantity": "the free-energy barrier at 25 °C, in kJ/mol, as the largest rise from the separate reactants, their complex or an intermediate", "methods_and_checks": ["Each cluster is a free molecule, whose name gives the bond that breaks after a dash, or as atoms 1 and 2 of its SMILES, and one step's rate isn't a film's etch rate. The functionals' values are def2-TZVPD single points by PySCF 2.15.1, in SMD water unless another continuum is named, on B3LYP-D4's structures, which a learned potential proposed, and with B3LYP-D4's vibrations. Any CCSD(T) is Psi4 1.11's DLPNO, with MP2's correction to the basis limit and ωB97M-V's solvation. The separate reactants are the cluster alone, and the etchant with its waters, each at 1 mol/L but for water, which is pure. Every method's barrier is along the path whose top is the lowest found by ωB97M-V, though it may start from a minimum beside that path, and every method's highest free energy is on that same path, which needn't be the lowest by the other methods. These calculations missed their check against measurements. ωB97M-V's barriers are 13 kJ/mol (17%) off on average for molecules in water, and order 49 of 53 clearly different pairs rightly, but its differences are about as far off as the measured ones are large. Against films' etch rates it's 27 kJ/mol (30%) off for Si, Ge and their compounds, and 44 (54%) too low for metals' oxides. It orders only 24 of 35 clear pairs of films rightly, and wrongly makes nitride faster than silica in dilute HF, and Ge slower than Si in H₂O₂.", "In our oxidations by peroxides, ωB97M-V is on average 14 kJ/mol (about 12% of the barrier) above CCSD(T) at 100 highest saddles whose O–O is over 1.7 Å, by up to 49, but on average level with it at 292 shorter ones. So a barrier with a long O–O is probably too high, and its choice between two mechanisms with unlike O–O lengths is unreliable.", "The products' complex is the lowest oxidised form that was found, which may lie further steps beyond the last saddle."], "members": [{"member": "SiF₃–H", "note": "Oxidation in several steps. Its record lists a doubt.", "ωB97M-V": 74.2, "PBE0-D3(BJ)": 51.5, "r²SCAN-D4": 26.7, "LC-ωPBE-D3(BJ)": 91.8, "CCSD(T)": 68.2, "ωB97M-V in C-PCM": 85.4}, {"member": "Si(SiH₃)F₂–H", "note": "Oxidation in several steps.", "ωB97M-V": 76.2, "PBE0-D3(BJ)": 57.3, "r²SCAN-D4": 22.6, "LC-ωPBE-D3(BJ)": 92.7, "ωB97M-V in C-PCM": 85.7}, {"member": "Si(SiH₃)₂F–H", "note": "Oxidation in several steps.", "ωB97M-V": 87.1, "PBE0-D3(BJ)": 71.3, "r²SCAN-D4": 40.8, "LC-ωPBE-D3(BJ)": 102.2, "ωB97M-V in C-PCM": 103.3}, {"member": "Si(SiH₃)₃–H", "note": "Oxidation in one step. Its record lists a doubt.", "ωB97M-V": 143.7, "LC-ωPBE-D3(BJ)": 163.0, "ωB97M-V in C-PCM": 155.1}]}, {"quantity": "the path's highest free energy above the separate reactants at 25 °C, in kJ/mol", "methods_and_checks": ["Each cluster is a free molecule, whose name gives the bond that breaks after a dash, or as atoms 1 and 2 of its SMILES, and one step's rate isn't a film's etch rate. The functionals' values are def2-TZVPD single points by PySCF 2.15.1, in SMD water unless another continuum is named, on B3LYP-D4's structures, which a learned potential proposed, and with B3LYP-D4's vibrations. Any CCSD(T) is Psi4 1.11's DLPNO, with MP2's correction to the basis limit and ωB97M-V's solvation. The separate reactants are the cluster alone, and the etchant with its waters, each at 1 mol/L but for water, which is pure. Every method's barrier is along the path whose top is the lowest found by ωB97M-V, though it may start from a minimum beside that path, and every method's highest free energy is on that same path, which needn't be the lowest by the other methods. These calculations missed their check against measurements. ωB97M-V's barriers are 13 kJ/mol (17%) off on average for molecules in water, and order 49 of 53 clearly different pairs rightly, but its differences are about as far off as the measured ones are large. Against films' etch rates it's 27 kJ/mol (30%) off for Si, Ge and their compounds, and 44 (54%) too low for metals' oxides. It orders only 24 of 35 clear pairs of films rightly, and wrongly makes nitride faster than silica in dilute HF, and Ge slower than Si in H₂O₂.", "In our oxidations by peroxides, ωB97M-V is on average 14 kJ/mol (about 12% of the barrier) above CCSD(T) at 100 highest saddles whose O–O is over 1.7 Å, by up to 49, but on average level with it at 292 shorter ones. So a barrier with a long O–O is probably too high, and its choice between two mechanisms with unlike O–O lengths is unreliable.", "The products' complex is the lowest oxidised form that was found, which may lie further steps beyond the last saddle."], "members": [{"member": "SiF₃–H", "ωB97M-V": 74.2, "PBE0-D3(BJ)": 51.5, "r²SCAN-D4": 26.7, "LC-ωPBE-D3(BJ)": 91.8, "CCSD(T)": 68.2, "ωB97M-V in C-PCM": 85.4}, {"member": "Si(SiH₃)F₂–H", "ωB97M-V": 76.2, "PBE0-D3(BJ)": 57.3, "r²SCAN-D4": 22.6, "LC-ωPBE-D3(BJ)": 92.7, "ωB97M-V in C-PCM": 85.7}, {"member": "Si(SiH₃)₂F–H", "ωB97M-V": 87.1, "PBE0-D3(BJ)": 71.3, "r²SCAN-D4": 40.8, "LC-ωPBE-D3(BJ)": 102.2, "ωB97M-V in C-PCM": 103.3}, {"member": "Si(SiH₃)₃–H", "ωB97M-V": 143.7, "LC-ωPBE-D3(BJ)": 163.0, "ωB97M-V in C-PCM": 155.1}]}, {"quantity": "the free energy of the whole reaction with the neutral reagent, between separate molecules with no explicit water at 25 °C, in kJ/mol", "methods_and_checks": ["Each cluster is a free molecule, whose name gives the bond that breaks after a dash, or as atoms 1 and 2 of its SMILES, and one step's rate isn't a film's etch rate. The functionals' values are def2-TZVPD single points by PySCF 2.15.1, in SMD water unless another continuum is named, on B3LYP-D4's structures, which a learned potential proposed, and with B3LYP-D4's vibrations. Any CCSD(T) is Psi4 1.11's DLPNO, with MP2's correction to the basis limit and ωB97M-V's solvation. The separate reactants are the cluster alone, and the etchant with its waters, each at 1 mol/L but for water, which is pure.", "Against eight measured equilibria, ωB97M-V's net reactions are 28 kJ/mol (109%) too favourable for the four in which HF replaces a borate's OH, and 6 (47%) off on average for the rest."], "members": [{"member": "SiF₃–H", "ωB97M-V": -445.8, "PBE0-D3(BJ)": -438.4, "r²SCAN-D4": -436.2, "LC-ωPBE-D3(BJ)": -447.3, "CCSD(T)": -456.4, "ωB97M-V in C-PCM": -441.8}, {"member": "Si(SiH₃)F₂–H", "ωB97M-V": -458.3, "PBE0-D3(BJ)": -449.0, "r²SCAN-D4": -445.9, "LC-ωPBE-D3(BJ)": -459.6, "CCSD(T)": -467.3, "ωB97M-V in C-PCM": -454.2}, {"member": "Si(SiH₃)₂F–H", "ωB97M-V": -436.0, "PBE0-D3(BJ)": -426.4, "r²SCAN-D4": -422.7, "LC-ωPBE-D3(BJ)": -437.2, "CCSD(T)": -444.0, "ωB97M-V in C-PCM": -431.6}, {"member": "Si(SiH₃)₃–H", "ωB97M-V": -395.1, "PBE0-D3(BJ)": -386.7, "r²SCAN-D4": -381.6, "LC-ωPBE-D3(BJ)": -396.7, "CCSD(T)": -402.4, "ωB97M-V in C-PCM": -390.6}], "agreement": {"margin": 4.0, "all methods": {"on_each_member's_sign": {"agree": 4, "disagree": 0}, "on_each_pair's_order": {"agree": 6, "disagree": 0}}, "PBE0-D3(BJ) against ωB97M-V": {"on_each_member's_sign": {"agree": 4, "disagree": 0}, "on_each_pair's_order": {"agree": 6, "disagree": 0}, "mean_difference": 8.68, "mean_absolute_difference_as_percent_of_the_mean_size": 2.0, "mean_absolute_difference_in_changes_between_members_as_percent_of_their_mean_size": 3.8}, "r²SCAN-D4 against ωB97M-V": {"on_each_member's_sign": {"agree": 4, "disagree": 0}, "on_each_pair's_order": {"agree": 6, "disagree": 0}, "mean_difference": 12.2, "mean_absolute_difference_as_percent_of_the_mean_size": 2.8, "mean_absolute_difference_in_changes_between_members_as_percent_of_their_mean_size": 6.3}, "LC-ωPBE-D3(BJ) against ωB97M-V": {"on_each_member's_sign": {"agree": 4, "disagree": 0}, "on_each_pair's_order": {"agree": 6, "disagree": 0}, "mean_difference": -1.4, "mean_absolute_difference_as_percent_of_the_mean_size": 0.3, "mean_absolute_difference_in_changes_between_members_as_percent_of_their_mean_size": 0.7}, "CCSD(T) against ωB97M-V": {"on_each_member's_sign": {"agree": 4, "disagree": 0}, "on_each_pair's_order": {"agree": 6, "disagree": 0}, "mean_difference": -8.72, "mean_absolute_difference_as_percent_of_the_mean_size": 2.0, "mean_absolute_difference_in_changes_between_members_as_percent_of_their_mean_size": 5.5}, "ωB97M-V in C-PCM against ωB97M-V": {"on_each_member's_sign": {"agree": 4, "disagree": 0}, "on_each_pair's_order": {"agree": 6, "disagree": 0}, "mean_difference": 4.25, "mean_absolute_difference_as_percent_of_the_mean_size": 1.0, "mean_absolute_difference_in_changes_between_members_as_percent_of_their_mean_size": 0.9}}}]}